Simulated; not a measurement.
{"layers_of": "SiCl", "formula": "SiCl", "series": "Only the coverage changes.", "face": "TaSi₂(10-12)", "about": "Part of a network of reactions for the thermal atomic layer deposition of TaSi2 on itself. The slab was cut from the crystal at rev-vdW-DF2's lattice (a = 4.800, c = 6.586 Å), and is 7.6 Å thick, with its lowest 52% of atoms held and Si outermost. In rev-vdW-DF2 it had the lowest surface energy of 24 endings of 6 low-index faces that aren't polar, each in its smallest cell, at chemical potentials midway between those of the film's equilibria with its two neighbouring solids. In rev-vdW-DF2's tests of this slab with Cl, CO and an adatom, a finer k-mesh than the energies' moved an energy of adsorption by up to 0.009 eV (0.6%), a wider cell (where the site was the same) by 0.01 eV (0.7%), and more held layers by 0.06 eV (3.8%), where the percentages are of those energies' mean size.", "method": "Plane-wave PAW DFT in our DFT code. rev-vdW-DF2 made the structures and vibrations, from starts that learned potentials proposed, and r²SCAN+rVV10, optB88-vdW and RPBE are single points on those structures. optB88-vdW is close kin to rev-vdW-DF2, so their agreement shows little. RPBE has no dispersion, so it binds large fragments too weakly, to the slab and to each other. A star marks what is adsorbed. Energies are electronic, with no zero-point energy unless they say so. PET-MAD ran with D3 dispersion. The slab is Ta27Si60, with its lowest 45 atoms held, in a cell of 1.53 nm² by 25 Å, with a dipole correction. Its k-mesh is 2×2 shifted for structures and 3×3 shifted for energies, which are extrapolated from a Gaussian smearing of 0.2 eV. Each energy had a search for lower electronic states. rev-vdW-DF2's also tested for a magnet, and the other methods have spin only where it found one. Each layer is the lowest that was found with every copy whole and touching the slab, and with no atom of the slab over about 1.8 Å from its site. It has to repeat with the cell, so an order that doesn't fit is missed. Copies may not come within bonding distance, of about 1.25 single bonds, except by metal, Si or B atoms, or as bare P. Nothing here tests a layer against breaking up, or against a compound of the film.", "known_errors": ["Against 9 binding energies of H, O and small molecules on Ru, Rh and Ir, derived from measurements, the mean absolute error was 0.33 eV (29% of the mean size) in rev-vdW-DF2, 0.49 (43%) in r²SCAN+rVV10, 0.33 (29%) in optB88-vdW and 0.29 (25%) in RPBE. In rev-vdW-DF2, all of them were too strong. RPBE's error is mostly that of NH₃ and two alkanes, which it binds too weakly or not at all. In rev-vdW-DF2, 7 differences between them of over 0.2 eV (0.61 on average) were 25% off, and 100% had the right sign. So rev-vdW-DF2 missed our pass mark (0.2 eV and 25%, with differences under 50% off and 85% right in sign). Trends between faces are barely tested. No measured case had a halogen, a precursor or a large ligand, or was on Mo or a compound.", "Against the 7 densest layers seen in vacuum on Ru and Rh, the mean absolute error was 0.10 of a layer (17% of the mean size) in rev-vdW-DF2, 0.14 (23%) in r²SCAN+rVV10, 0.10 (17%) in optB88-vdW and 0.08 (14%) in RPBE. Ours end where one more molecule binds by under 30 kT, partly at assumed temperatures, and Cl's and Br's were 56% and 31% too dense in rev-vdW-DF2, though slow sticking may limit the measured ones. Against 2 measured falls of binding with coverage on Ru, the mean absolute error was 0.18 eV (41% of the mean size) in rev-vdW-DF2, 0.15 (34%) in r²SCAN+rVV10, 0.18 (40%) in optB88-vdW and 0.07 (16%) in RPBE. So rev-vdW-DF2 met our pass mark (20% in the layers, and 0.2 eV and 50% in the falls). No measured case was of a large ligand, or on Mo or a compound.", "For 42 random fragments and faces, a search twice as long from another seed differed by 0.010 eV a copy on average over 216 counts (4% of their mean change with coverage), and 0.24 at worst, where no atom of the slab had moved by over 0.8 Å. Where one had, it was 0.037 eV a copy on average over 69 counts (11% of their mean change with coverage), and 0.23 at worst.", "In 54 random cases with no spin in the narrower cells, VASP's r²SCAN+rVV10 gave the changes in a copy's mean energy with coverage within 0.011 eV of this program's on average (2.4% of their mean size), and 0.05 eV at worst."], "search": "At each count the learned potential PET-MAD began 64 to 96 relaxations, of ordered and random arrangements and of changes to the lowest. Another learned potential also ranked the lowest, with short anneals. DFT relaxed up to 4 of each count, and a lower one may exist.", "reaction": "SiH4(g) + HCl(g) → SiCl* + 2.5 H2(g)", "how_to_read": "A further copy's energy is the mean for those added since the row before. Structures have z from the clean slab's highest atom. Only the last listed copy vibrates, with everything else still, and it needn't be a typical one.", "clean_face_in_rev-vdW-DF2": {"sides_Å": [[14.3, 0.0], [-4.64, 10.68]], "repeats_of_its_smallest_cell": 3, "work_function_eV": 4.94, "highest_atoms_Å": "Si 5.92 6.02 -2.36; Si 2.70 2.46 -2.36; Si 9.14 9.58 -2.36; Si 8.87 4.92 -1.91; Si 5.65 1.36 -1.91; Si -2.21 8.48 -1.91; Si 10.40 1.93 -1.41; Si 2.54 9.04 -1.41; Si -0.68 5.49 -1.41; Ta 6.73 8.53 -1.60; Ta 3.51 4.97 -1.60; Ta 0.29 1.41 -1.60; Ta 6.55 3.79 -1.23; Ta 3.32 0.23 -1.23; Ta 9.77 7.35 -1.23; Ta 7.91 0.91 -0.78; Ta 0.05 8.03 -0.78; Ta 11.13 4.47 -0.78; Si 12.21 0.26 -0.68; Si 4.35 7.38 -0.68; Si 1.12 3.83 -0.68; Si 7.38 6.23 -0.38; Si 4.16 2.67 -0.38; Si -3.71 9.79 -0.38; Si 4.90 9.77 -0.04; Si 1.68 6.21 -0.05; Si 12.76 2.65 -0.04; Si 8.87 3.31 0.00; Si 1.00 10.43 0.00; Si -2.22 6.87 0.00"}, "layers": [{"copies": 1, "per_nm²": 0.7, "each_further_copy_eV": {"rev-vdW-DF2": -1.59, "r²SCAN+rVV10": -1.6, "optB88-vdW": -1.46, "RPBE": -1.06, "range": "0.54 eV, 38% of their mean size (0.14 eV without RPBE)", "signs": "agree"}, "in_rev-vdW-DF2": {"copies_by_their_bonds": {"Si to 2 Si and 2 Ta": 1}, "bonds_to_the_slab_Å": {"Si–Si": "2.40 to 2.42", "Si–Ta": "2.66 to 2.71"}, "mean_bader_charge_e": -0.33, "work_function_eV": 5.04, "largest_move_of_a_slab_atom_Å": 0.13, "the_last_copy's_wavenumbers_cm-1": "66 69 177 205 257 521", "structure_Å": "Si 5.30 5.52 0.40; Cl 4.84 5.36 2.42"}}, {"copies": 4, "per_nm²": 2.6, "each_further_copy_eV": {"rev-vdW-DF2": -1.65, "r²SCAN+rVV10": -1.66, "optB88-vdW": -1.51, "RPBE": -1.11, "range": "0.55 eV, 37% of their mean size (0.15 eV without RPBE)", "signs": "agree"}, "mean_of_all_copies_eV": {"rev-vdW-DF2": -1.63, "r²SCAN+rVV10": -1.65, "optB88-vdW": -1.5, "RPBE": -1.1}, "in_rev-vdW-DF2": {"copies_by_their_bonds": {"Si to 2 Si and 2 Ta": 4}, "bonds_to_the_slab_Å": {"Si–Si": "2.40 to 2.60", "Si–Ta": "2.64 to 2.79"}, "to_the_nearest_other_copy_Å": "3.43 to 3.63", "mean_bader_charge_e": -0.27, "work_function_eV": 5.17, "largest_move_of_a_slab_atom_Å": 0.17, "the_last_copy's_wavenumbers_cm-1": "59 86 147 177 242 526", "structure_Å": "Si 1.95 1.82 0.46; Cl 1.43 1.81 2.47; Si 5.20 5.47 0.40; Cl 4.74 5.44 2.43; Si 6.03 1.96 0.88; Cl 6.43 2.22 2.90; Si -1.73 9.22 0.85; Cl -1.52 9.38 2.90"}}, {"copies": 6, "per_nm²": 3.9, "each_further_copy_eV": {"rev-vdW-DF2": -1.63, "r²SCAN+rVV10": -1.64, "optB88-vdW": -1.52, "RPBE": -1.06, "range": "0.58 eV, 40% of their mean size (0.12 eV without RPBE)", "signs": "agree"}, "mean_of_all_copies_eV": {"rev-vdW-DF2": -1.63, "r²SCAN+rVV10": -1.64, "optB88-vdW": -1.51, "RPBE": -1.09}, "in_rev-vdW-DF2": {"copies_by_their_bonds": {"Si to 2 Si and 2 Ta": 6}, "bonds_to_the_slab_Å": {"Si–Si": "2.41 to 2.47", "Si–Ta": "2.64 to 2.79"}, "to_the_nearest_other_copy_Å": "3.58", "mean_bader_charge_e": -0.27, "work_function_eV": 5.27, "largest_move_of_a_slab_atom_Å": 0.13, "the_last_copy's_wavenumbers_cm-1": "64 85 180 211 242 525", "structure_Å": "Si 6.05 1.98 0.89; Cl 6.42 2.25 2.92; Si -1.81 9.10 0.89; Cl -1.44 9.36 2.91; Si 9.28 5.54 0.89; Cl 9.65 5.80 2.91; Si 8.36 8.97 0.44; Cl 7.85 8.92 2.45; Si 5.14 5.42 0.44; Cl 4.63 5.36 2.45; Si 1.92 1.86 0.44; Cl 1.40 1.80 2.45"}}, {"copies": 8, "per_nm²": 5.2, "mean_of_all_copies_eV": {"rev-vdW-DF2": -1.54, "r²SCAN+rVV10": -1.55, "optB88-vdW": -1.43, "RPBE": -0.98}, "in_rev-vdW-DF2": {"copies_by_their_bonds": {"Si to 2 Si and 2 Ta": 6, "Si to 2 Si and 1 Ta": 1, "Si to 3 Si and 1 Ta": 1}, "bonds_to_the_slab_Å": {"Si–Si": "2.37 to 2.80", "Si–Ta": "2.58 to 2.85"}, "to_the_nearest_other_copy_Å": "2.37 to 3.64", "contacts_of_bonding_length_between_copies": {"Si–Si": 1}, "mean_bader_charge_e": -0.22, "work_function_eV": 5.4, "largest_move_of_a_slab_atom_Å": 0.83, "the_last_copy_is_bonded": "Si to 3 Si and 1 Ta", "the_last_copy's_wavenumbers_cm-1": "59 94 148 190 353 466", "structure_Å": "Si 8.35 9.00 0.47; Cl 7.86 8.93 2.48; Si 2.00 1.86 0.46; Cl 1.55 1.77 2.48; Si 9.32 5.53 0.97; Cl 9.66 5.79 3.00; Si 6.05 1.94 0.92; Cl 6.24 2.34 2.94; Si -1.80 9.10 0.90; Cl -1.40 9.35 2.92; Si 5.21 5.44 0.46; Cl 4.59 5.40 2.44; Si 9.37 1.04 1.35; Cl 9.11 0.46 3.32; Si 11.41 2.20 1.01; Cl 12.34 2.30 2.90"}}, {"copies": 10, "per_nm²": 6.5, "mean_of_all_copies_eV": {"rev-vdW-DF2": -1.44, "r²SCAN+rVV10": -1.45, "optB88-vdW": -1.34, "RPBE": -0.85}, "in_rev-vdW-DF2": {"copies_by_their_bonds": {"Si to 2 Si and 2 Ta": 5, "Si to 2 Si and 1 Ta": 2, "Si to 2 Si": 1, "Si to 3 Si and 2 Ta": 1, "Si to 3 Si and 1 Ta": 1}, "bonds_to_the_slab_Å": {"Si–Si": "2.34 to 2.85", "Si–Ta": "2.61 to 2.92"}, "to_the_nearest_other_copy_Å": "2.34 to 3.55", "contacts_of_bonding_length_between_copies": {"Si–Si": 2}, "mean_bader_charge_e": -0.18, "work_function_eV": 5.42, "largest_move_of_a_slab_atom_Å": 0.81, "the_last_copy_is_bonded": "Si to 3 Si and 1 Ta", "the_last_copy's_wavenumbers_cm-1": "55 100 140 193 378 469", "structure_Å": "Si 8.38 8.99 0.48; Cl 8.00 8.99 2.52; Si 2.01 1.82 0.47; Cl 1.57 1.87 2.49; Si 9.31 5.60 0.97; Cl 9.68 5.82 3.00; Si 3.76 8.43 1.46; Cl 4.64 8.03 3.29; Si 6.04 1.94 0.93; Cl 6.08 2.17 2.98; Si -1.85 9.09 0.92; Cl -1.63 9.48 2.94; Si 5.13 5.21 0.45; Cl 4.33 4.93 2.34; Si 1.45 8.06 1.48; Cl 0.94 7.30 3.35; Si 9.33 1.31 1.39; Cl 9.09 0.87 3.39; Si 11.48 2.18 1.03; Cl 12.39 2.29 2.92"}}, {"copies": 12, "per_nm²": 7.9, "mean_of_all_copies_eV": {"rev-vdW-DF2": -1.35, "r²SCAN+rVV10": -1.35, "optB88-vdW": -1.26, "RPBE": -0.71}, "in_rev-vdW-DF2": {"copies_by_their_bonds": {"Si to 2 Si": 3, "Si to 2 Si and 2 Ta": 3, "Si to 2 Si and 1 Ta": 3, "Si to 3 Si and 2 Ta": 3}, "bonds_to_the_slab_Å": {"Si–Si": "2.35 to 2.84", "Si–Ta": "2.60 to 2.78"}, "to_the_nearest_other_copy_Å": "2.35 to 3.23", "contacts_of_bonding_length_between_copies": {"Si–Si": 3}, "mean_bader_charge_e": -0.15, "work_function_eV": 5.37, "largest_move_of_a_slab_atom_Å": 0.32, "the_last_copy_is_bonded": "Si to 2 Si and 1 Ta", "the_last_copy's_wavenumbers_cm-1": "77 133 173 221 328 522", "structure_Å": "Si 11.67 1.39 1.43; Cl 12.42 1.02 3.32; Si 5.96 2.01 0.92; Cl 5.89 2.11 2.98; Si 3.81 8.50 1.43; Cl 4.56 8.13 3.32; Si 9.17 5.56 0.92; Cl 9.11 5.66 2.98; Si 1.46 8.48 1.47; Cl 1.01 8.06 3.45; Si -1.76 4.92 1.47; Cl -2.22 4.50 3.45; Si 8.37 8.74 0.45; Cl 7.84 8.60 2.43; Si 5.15 5.18 0.44; Cl 4.61 5.04 2.42; Si 1.93 1.62 0.44; Cl 1.40 1.49 2.43; Si -1.91 9.12 0.92; Cl -1.97 9.23 2.98; Si 0.58 4.95 1.43; Cl 1.34 4.58 3.32; Si 9.32 1.36 1.47; Cl 8.87 0.94 3.45"}}, {"copies": 13, "per_nm²": 8.5, "each_further_copy_eV": {"rev-vdW-DF2": -0.33, "r²SCAN+rVV10": -0.3, "optB88-vdW": -0.14, "RPBE": 0.72, "range": "1.05 eV, 282% of their mean size (0.19 eV without RPBE)", "signs": "differ, but only by RPBE's"}, "mean_of_all_copies_eV": {"rev-vdW-DF2": -1.27, "r²SCAN+rVV10": -1.27, "optB88-vdW": -1.17, "RPBE": -0.6}, "in_rev-vdW-DF2": {"copies_by_their_bonds": {"Si to 3 Si and 2 Ta": 4, "Si to 2 Si and 1 Ta": 4, "Si to 2 Si": 3, "Si to 2 Si and 2 Ta": 2}, "bonds_to_the_slab_Å": {"Si–Si": "2.33 to 2.91", "Si–Ta": "2.57 to 2.77"}, "to_the_nearest_other_copy_Å": "2.34 to 3.28", "contacts_of_bonding_length_between_copies": {"Si–Si": 5}, "mean_bader_charge_e": -0.15, "work_function_eV": 5.33, "largest_move_of_a_slab_atom_Å": 0.33, "the_last_copy_is_bonded": "Si to 2 Si", "the_last_copy's_wavenumbers_cm-1": "97 137 160 226 367 520", "structure_Å": "Si 8.37 8.77 0.43; Cl 7.51 8.46 2.29; Si 1.94 1.62 0.45; Cl 1.44 1.54 2.44; Si 0.48 4.91 1.49; Cl 0.98 4.56 3.47; Si 9.57 5.93 0.91; Cl 10.05 6.65 2.81; Si 3.81 8.52 1.47; Cl 4.47 7.97 3.35; Si 5.95 1.86 0.94; Cl 5.66 1.85 2.99; Si -1.89 9.15 0.91; Cl -1.86 9.32 2.96; Si 4.88 5.24 0.55; Cl 3.96 4.82 2.36; Si 1.47 8.42 1.47; Cl 1.00 8.01 3.44; Si -1.86 4.82 1.45; Cl -2.43 4.12 3.33; Si 9.29 1.38 1.51; Cl 8.82 0.96 3.49; Si 7.35 4.81 1.29; Cl 7.12 4.90 3.34; Si 11.65 1.32 1.46; Cl 12.47 0.78 3.28"}}, {"copies": 16, "per_nm²": 10.5, "mean_of_all_copies_eV": {"rev-vdW-DF2": -1.04, "r²SCAN+rVV10": -1.0, "optB88-vdW": -0.97, "RPBE": -0.32}, "in_rev-vdW-DF2": {"copies_by_their_bonds": {"Si to 1 Si": 6, "Si to 3 Si and 2 Ta": 4, "Si to 1 Si and 1 Ta": 3, "Si to 3 Si and 1 Ta": 1, "Si to 2 Si and 2 Ta": 1, "Si to 2 Si": 1}, "bonds_to_the_slab_Å": {"Si–Si": "2.33 to 2.88", "Si–Ta": "2.56 to 2.72"}, "to_the_nearest_other_copy_Å": "2.20 to 3.17", "contacts_of_bonding_length_between_copies": {"Si–Si": 10, "Cl–Si": 2}, "mean_bader_charge_e": -0.12, "work_function_eV": 5.4, "largest_move_of_a_slab_atom_Å": 1.42, "the_last_copy_is_bonded": "Si to 1 Si and 1 Ta", "the_last_copy's_wavenumbers_cm-1": "114 156 216 247 301 400", "structure_Å": "Si 4.20 9.38 2.48; Cl 4.78 8.24 4.12; Si 2.43 4.15 0.65; Cl 2.33 4.23 2.73; Si -0.87 5.12 2.69; Cl -0.28 4.61 4.60; Si -1.64 9.32 0.81; Cl -1.33 9.59 2.85; Si 5.41 5.63 0.27; Cl 4.97 5.69 2.30; Si 9.26 1.70 1.46; Cl 9.23 0.60 3.51; Si 10.22 5.09 1.75; Cl 10.43 3.78 3.52; Si 6.29 2.22 1.05; Cl 4.67 1.95 2.46; Si 8.03 5.65 2.24; Cl 7.78 6.41 4.16; Si 8.42 8.92 0.35; Cl 8.34 8.87 2.40; Si 7.64 3.38 2.55; Cl 7.22 3.05 4.56; Si 1.88 1.66 0.39; Cl 1.12 1.26 2.28; Si 11.69 1.70 1.42; Cl 12.37 1.11 3.33; Si -2.62 6.62 2.61; Cl -3.17 7.50 4.41; Si 1.82 9.66 2.50; Cl 1.52 10.49 4.38; Si 0.35 6.68 1.42; Cl 1.40 7.59 3.24"}}, {"copies": 17, "per_nm²": 11.1, "mean_of_all_copies_eV": {"rev-vdW-DF2": -0.97, "r²SCAN+rVV10": -0.93, "optB88-vdW": -0.89, "RPBE": -0.23}, "in_rev-vdW-DF2": {"copies_by_their_bonds": {"Si to 1 Si": 6, "Si to 2 Si and 2 Ta": 3, "Si to 3 Si and 2 Ta": 2, "Si to 1 Si and 1 Ta": 2, "Si to 2 Si and 1 Ta": 2, "Si to 3 Si and 1 Ta": 1, "Si to 2 Si": 1}, "bonds_to_the_slab_Å": {"Si–Si": "2.31 to 2.90", "Si–Ta": "2.57 to 2.87"}, "to_the_nearest_other_copy_Å": "2.16 to 3.10", "contacts_of_bonding_length_between_copies": {"Si–Si": 16, "Cl–Si": 2}, "mean_bader_charge_e": -0.12, "work_function_eV": 5.41, "largest_move_of_a_slab_atom_Å": 1.16, "the_last_copy_is_bonded": "Si to 1 Si and 1 Ta", "the_last_copy's_wavenumbers_cm-1": "124 177 223 243 321 386", "structure_Å": "Si 4.08 9.24 2.41; Cl 4.35 7.88 3.97; Si 2.48 4.26 0.62; Cl 2.47 4.62 2.66; Si -0.68 4.83 2.53; Cl -0.19 4.31 4.47; Si -1.59 9.50 0.95; Cl -1.24 10.04 2.95; Si 5.55 5.69 0.27; Cl 5.45 5.47 2.35; Si 9.32 1.62 1.54; Cl 9.42 0.26 3.56; Si 11.08 4.91 2.04; Cl 10.86 3.68 3.82; Si 10.55 8.32 1.44; Cl 9.94 9.28 3.23; Si 6.45 2.44 1.11; Cl 4.74 2.20 2.41; Si 8.71 5.40 2.21; Cl 8.43 6.36 4.04; Si 8.18 8.91 0.46; Cl 7.09 8.52 2.20; Si 8.02 3.21 2.67; Cl 7.49 3.09 4.67; Si 1.89 1.76 0.39; Cl 1.21 1.62 2.34; Si 11.72 1.52 1.45; Cl 12.48 0.89 3.28; Si -2.30 6.93 2.85; Cl -2.37 7.09 4.91; Si 1.74 9.72 2.47; Cl 1.59 10.68 4.31; Si -0.28 7.00 1.71; Cl 1.16 7.69 3.33"}}, {"copies": 18, "per_nm²": 11.8, "mean_of_all_copies_eV": {"rev-vdW-DF2": -0.87, "r²SCAN+rVV10": -0.81, "optB88-vdW": -0.78, "RPBE": -0.11}, "in_rev-vdW-DF2": {"copies_by_their_bonds": {"Si to 1 Si": 7, "Si to 2 Si and 2 Ta": 4, "Si to 2 Si and 1 Ta": 2, "Si to 3 Si and 2 Ta": 2, "no bond to the slab": 1, "Si to 3 Si and 1 Ta": 1, "Si to 1 Si and 1 Ta": 1}, "bonds_to_the_slab_Å": {"Si–Si": "2.32 to 2.92", "Si–Ta": "2.54 to 2.92"}, "to_the_nearest_other_copy_Å": "2.25 to 3.16", "contacts_of_bonding_length_between_copies": {"Si–Si": 14, "Cl–Si": 4}, "mean_bader_charge_e": -0.1, "work_function_eV": 5.53, "largest_move_of_a_slab_atom_Å": 0.75, "the_last_copy_is_bonded": "Si to 3 Si and 2 Ta", "the_last_copy's_wavenumbers_cm-1": "149 164 195 241 304 487", "structure_Å": "Si 5.36 5.60 0.35; Cl 4.89 6.04 2.32; Si 8.52 8.96 0.65; Cl 7.25 8.15 2.14; Si 8.91 0.93 1.89; Cl 8.59 1.60 3.88; Si -4.04 9.28 2.34; Cl -4.09 9.63 4.42; Si 4.20 9.35 2.32; Cl 4.93 8.81 4.19; Si -0.58 6.00 2.54; Cl -1.28 6.25 4.50; Si 11.25 1.16 1.70; Cl 12.04 0.45 3.48; Si 2.60 3.91 0.75; Cl 2.44 4.09 2.80; Si 4.24 1.01 1.30; Cl 3.77 1.36 3.28; Si -0.73 3.68 2.48; Cl -0.33 2.98 4.41; Si -1.93 8.96 0.92; Cl -1.09 9.02 2.90; Si 1.57 6.90 2.55; Cl 2.28 6.64 4.51; Si 1.83 9.19 2.41; Cl 1.55 10.06 4.28; Si 1.75 1.68 0.41; Cl 0.86 1.04 2.25; Si 9.74 6.06 1.00; Cl 10.42 7.06 2.89; Si 8.51 4.57 2.39; Cl 7.66 5.54 4.08; Si 11.43 3.48 1.76; Cl 10.31 4.07 3.64; Si 6.27 2.25 0.91; Cl 6.21 3.19 2.78"}}], "denser_layers": "With 19 copies PET-MAD's relaxations left no such layer: a copy broke up (32 starts). DFT didn't try that count. So the last row is where the search ended, and a real layer may saturate before or after it.", "whether_the_methods_agree_on_further_copies": {"margin_eV": 0.05, "on_each_member's_sign": {"agree": 3, "disagree": 1}, "on_each_pair's_order": {"agree": 3, "disagree": 0, "too_close_to_tell": 3}}, "doubts": ["Some of these results are doubtful; see the notes after them."], "notes_on_the_results": {"doubts": ["With 8, 10, 16, 17 in the cell, atoms of the slab move by up to 1.4 Å, which the listed structures don't show. So those energies include a lifting of atoms or a rebuilding of the face, which wasn't searched for itself. They can lie several eV a cell above the lowest, so no further copy's energy is listed between such a row and the next."]}, "run_times": ["a search for a fragment's layers with the learned potential PET-MAD (129 atoms): 4,605 s on 16 vCPUs (AMD EPYC).", "anneals by molecular dynamics, and relaxations with a learned potential, and not DFT, 10 runs (89 to 123 atoms): 28 to 80 s each on one shared H100.", "relaxations with a learned potential, and not DFT, 10 runs (89 to 123 atoms): 1 s each on one shared H100.", "rev-vdW-DF2 relaxation of a slab in our DFT code, 39 runs (87 to 123 atoms): 36 to 299 s each on 16 vCPUs (AMD EPYC, Intel Xeon).", "rev-vdW-DF2 single point on a slab in our DFT code, with a search for lower electronic states, 12 runs (87 to 123 atoms): 24 to 748 s each on 16 vCPUs (AMD EPYC, Intel Xeon).", "r²SCAN+rVV10 single point on a slab in our DFT code, with a search for lower electronic states, 11 runs (87 to 123 atoms): 135 to 263 s each on 16 vCPUs (AMD EPYC).", "optB88-vdW single point on a slab in our DFT code, with a search for lower electronic states, 11 runs (87 to 123 atoms): 43 to 109 s each on 16 vCPUs (AMD EPYC).", "RPBE single point on a slab in our DFT code, with a search for lower electronic states, 11 runs (87 to 123 atoms): 48 to 99 s each on 16 vCPUs (AMD EPYC).", "rev-vdW-DF2 force constants of an adsorbate by finite differences in our DFT code, 10 runs (89 to 123 atoms): 254 to 399 s each on 16 vCPUs (AMD EPYC)."]}